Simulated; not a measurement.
{"formula": "Tl3CrF6", "space_group": "P2_1/c", "property": "band gap", "method": {"name": "HSE06, without phonons or spin–orbit coupling, but for the values that name the coupling", "program": "dft", "known_error": "In our tests on 44 magnetic insulators of 3d metals, HSE06 missed the measured gap, mostly an edge of absorption, by 0.7 eV on average, and was usually too wide."}, "notes": ["The least direct gap is taken within one spin.", "HSE06's band edges were sought on its k-mesh, at points where the ground state's bands lie at or near their edges, and where its own levels pointed to a narrower gap. So a place that symmetry doesn't fix is usually taken from those bands, and is only rough.", "Excitations within a partly filled d shell can absorb light far below this gap.", "That is with the moments along c, and is only an estimate, since a magnet's band edges may be other states in the two methods.", "Coordinates of k are in the reciprocal axes of the conventional cell.", "The remaining notes are on the crystal's structure and ground state.", "r²SCAN+U can choose the wrong magnetic order, or give one to a crystal that really has none."], "caution": "The crystal's structure or ground state is in some doubt; see the notes after the results.", "structure": {"cell": {"a": 5.907, "b": 6.792, "c": 10.654, "beta": 122.13}, "sites": [["Tl", "2a", 0, 0, 0], ["Tl", "4e", 0.25, 0.034, 0.7395], ["Cr", "2d", 0.5, 0, 0.5], ["F", "4e", 0.227, 0.653, 0.0013], ["F", "4e", 0.2522, 0.068, 0.2963], ["F", "4e", 0.3837, 0.2225, 0.5621]], "relaxed_in": "r²SCAN+U (U = 1 eV on Cr)", "starting_structure": "a guess, made by putting other elements into another crystal's structure, and relaxing or resizing it with learned potentials"}, "values": {"band_gap_eV": 4.44, "gap_type": "indirect", "valence_top_at": "zone-boundary point k = (0.5, 0.5, −0.5)", "conduction_bottom_at": "near k = (0.5, 0.43, 0)", "least_direct_gap_eV": 4.58, "least_direct_gap_at": "near k = (0.5, 0.43, 0)", "band_gap_with_spin_orbit_eV": 4.28, "sizes_of_the_largest_moments_within_atomic_spheres_μB": {"Cr": 2.44}}, "ground_state": {"method": "r²SCAN+U", "program": "dft", "energy_above_hull_meV_per_atom": 0, "band_gap_eV": 3.25, "band_gap_with_spin_orbit_eV": 3.1, "magnetic_order": "ferromagnetic", "kind_of_order_is_decided_in_this_method": false}, "notes_on_the_results": {"notes": ["Both edges belong to the majority spin.", "The gap with spin–orbit coupling is HSE06's, less the 0.16 eV that the coupling takes from the gap in r²SCAN+U on this structure.", "The remaining notes are on the crystal's structure and ground state.", "The magnetic order is undecided, since the lowest states are too close to rank with confidence.", "The gap depends on the order: in r²SCAN+U and on the same k-points, another state, with opposed spins and no net moment, has a gap that is 0.12 eV wider."]}, "run_times": {"this_property": ["HSE06 single point with band energies (20 atoms, 18 k-points, bands at 10 k-points, spin-polarised): 66 s on 16 vCPUs (Intel Xeon)."]}}